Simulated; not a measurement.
{"material": "amorphous Al₄₇Lu₂₄Hf₁₇Sc₁₂ oxide", "family": "amorphous high-κ oxides", "design": {"base": "Al", "second": "Hf", "second_percent": 17, "third": "Lu", "third_percent": 24, "fourth": "Sc", "fourth_percent": 12, "nitrogen": 0}, "nominal_atomic_percent": {"Al": 18.18, "Hf": 6.58, "Lu": 9.28, "O": 61.32, "Sc": 4.64}, "method": "One cell of this glass, which learned potentials quenched from the melt and DFT then relaxed. One cell's values scatter about the glass's. Springs kept the hot anions from pairing. So fast a quench leaves more disorder than a real glass has, and the composition may really crystallise or unmix. VASP then calculated the cells in r²SCAN+rVV10 at one k-point, without spin. A cell counts as relaxed if no force is over 0.15 eV/Å. A learned potential proposes how the ions follow a strain or a field, and directions in which it slides are pinned. That can leave one cell's modulus a fifth too high. The moduli are Voigt's averages, an upper bound. Neighbours are counted within 1.32 times the cation's usual distance to its three nearest anions, and their means are over the cations. The mean bond length averages each kind of bond's median. The formation energy is from the elements' crystals and molecules, whose runs had their own cutoff and k-meshes, with no correction. The electrons' responses are plain r²SCAN's. The spectrum is of independent electrons on a finer mesh, with the empty bands raised by HSE06's shift. Tauc's line is fitted where α is 30,000 to 200,000 per cm, and no gap is given where it ends well below the cells' lowest transitions. The index is at 633 nm, from ε∞ in a finite field, with that spectrum's dispersion.", "check_against_measurements": {"summary": "Against measurements on dense films and bulk glasses of oxides and oxynitrides, this method's mean error, and its root-mean-square error in a change, were: density 1% low and 5% (45 cases); Young's modulus 18% low and 21% (29 cases); index 1% high and 3% (34 cases); dielectric constant κ 3% low and 37% (76 cases); Tauc gap 13% low and 23% (31 cases, and 1 with no value). Over amorphous materials of all sorts, they were 1% high and 2% for 50 bond lengths, and 1% high and 13% for 53 coordination numbers. No formation energy or thermal conductivity was compared.", "properties": {"density": {"bar": "met", "least_change_taken_as_resolved": "12%"}, "Young's modulus": {"bar": "missed, with an error in a change of 21% (23% among films), against a bar of 11% and 64% for predicting no change", "least_change_taken_as_resolved": "26%"}, "refractive index": {"bar": "missed, with an error in a change of 4.1% among films, against a bar of 3.5% and 19% for predicting no change", "least_change_taken_as_resolved": "7%"}, "dielectric constant κ": {"bar": "missed, with an error in a change of 37% (45% among films), against a bar of 15% and 90% for predicting no change", "least_change_taken_as_resolved": "57%"}, "Tauc gap": {"bar": "missed, with an error in a change of 23%, against a bar of 9% and 39% for predicting no change", "least_change_taken_as_resolved": "26%"}, "mean bond length": {"bar": "missed, with an error in a change of 2.7% among films, against a bar of 2% and 22% for predicting no change", "least_change_taken_as_resolved": "4%"}, "mean coordination number": {"bar": "missed, with an error in a change of 13% (15% among films), against a bar of 10% and 69% for predicting no change", "least_change_taken_as_resolved": "17%"}}}, "atoms_in_the_cell": {"Al": 18, "Hf": 7, "Lu": 9, "O": 62, "Sc": 5}, "density_g_per_cm3": 6.439, "youngs_modulus_gpa": 133.732, "mean_coordination": 5.615, "mean_bond_length_angstrom": 2.048, "formation_energy_ev_per_atom": -3.515, "static_dielectric_constant": 14.967, "refractive_index": 1.923, "tauc_gap_ev": 5.711, "bulk_modulus_gpa": 120.987, "shear_modulus_gpa": 50.818, "electronic_dielectric_constant": 3.611, "hse06_gap_between_levels_at_gamma_ev": 5.46, "failures": [], "structure_from_the_learned_potential": {"cubic_cell_side_angstrom": 10.507, "positions_angstrom": {"Al": [[6.207, 0.685, 9.739], [7.487, 2.174, 4.796], [9.647, 4.899, 8.161], [10.41, 2.119, 9.211], [7.036, 7.85, 0.984], [3.901, 9.381, 0.323], [9.234, 2.927, 2.726], [7.604, 3.261, 9.82], [10.161, 6.891, 10.273], [2.687, 3.17, 6.81], [4.053, 5.137, 3.609], [6.247, 10.152, 2.202], [4.348, 6.479, 0.667], [1.394, 8.29, 1.097], [5.517, 8.627, 7.989], [6.845, 7.611, 4.232], [6.657, 5.892, 8.988], [0.322, 9.691, 8.794]], "Hf": [[5.366, 2.421, 1.603], [8.963, 9.957, 3.731], [3.017, 0.316, 8.012], [8.323, 10.5, 7.577], [1.752, 9.747, 3.709], [1.65, 5.53, 5.066], [2.445, 6.281, 8.668]], "Lu": [[1.671, 1.297, 1.152], [10.29, 7.813, 6.064], [3.203, 8.127, 6.013], [9.434, 6.902, 2.635], [0.097, 1.841, 5.923], [1.609, 4.481, 1.366], [5.685, 2.884, 7.053], [8.691, 4.867, 5.133], [3.743, 1.846, 4.269]], "O": [[3.738, 6.038, 5.145], [8.76, 4.802, 2.707], [2.716, 4.487, 8.033], [6.74, 5.801, 4.725], [4.069, 7.252, 7.87], [9.505, 8.911, 7.759], [0.122, 8.908, 2.451], [5.976, 6.687, 10.446], [6.663, 9.683, 7.025], [9.254, 1.025, 2.555], [4.938, 0.801, 2.722], [2.83, 0.11, 10.014], [6.617, 7.201, 7.832], [3.244, 2.868, 1.31], [7.395, 3.447, 6.016], [0.6, 8.341, 9.975], [6.953, 1.987, 8.628], [1.587, 6.686, 6.852], [8.642, 7.989, 4.537], [2.347, 4.881, 3.281], [10.401, 6.048, 4.388], [0.69, 6.572, 1.269], [9.008, 2.373, 10.323], [1.485, 2.677, 9.859], [4.295, 9.71, 7.059], [3.521, 9.979, 4.676], [0.272, 3.035, 1.846], [2.515, 9.527, 1.745], [1.663, 7.884, 4.605], [5.159, 9.706, 9.421], [10.259, 0.815, 7.907], [8.598, 7.12, 0.385], [8.108, 4.837, 9.119], [9.342, 5.959, 6.828], [5.398, 8.877, 1.315], [2.164, 1.441, 6.43], [6.594, 3.867, 0.685], [5.793, 1.496, 5.277], [10.052, 3.251, 7.84], [9.412, 2.908, 4.508], [4.925, 1.9, 10.209], [6.754, 0.91, 0.969], [7.955, 9.321, 1.719], [7.161, 6.998, 2.556], [8.403, 0.716, 5.474], [3.822, 2.212, 7.999], [4.006, 3.473, 5.691], [5.466, 7.937, 5.362], [7.789, 10.24, 9.475], [5.626, 4.785, 8.048], [1.871, 1.222, 3.373], [6.792, 9.577, 3.833], [0.349, 5.703, 9.219], [3.148, 7.726, 0.125], [0.129, 0.364, 10.257], [7.32, 2.728, 3.066], [4.97, 3.687, 3.222], [4.718, 6.068, 2.299], [1.276, 3.771, 5.823], [1.68, 9.363, 7.658], [3.285, 5.241, 10.412], [0.103, 10.076, 4.933]], "Sc": [[5.484, 6.079, 6.395], [8.807, 0.401, 0.646], [6.742, 4.896, 2.555], [3.434, 3.238, 9.71], [5.519, 10.034, 5.36]]}}, "structure_relaxed_by_dft": {"cubic_cell_side_angstrom": 10.529, "positions_angstrom": {"Al": [[6.216, 0.683, 9.772], [7.502, 2.184, 4.804], [9.675, 4.913, 8.186], [10.431, 2.131, 9.244], [7.047, 7.862, 0.983], [3.91, 9.414, 0.329], [9.241, 2.928, 2.729], [7.62, 3.272, 9.844], [10.179, 6.931, 10.283], [2.696, 3.163, 6.835], [4.059, 5.167, 3.59], [6.261, 10.172, 2.206], [4.354, 6.503, 0.655], [1.397, 8.318, 1.092], [5.527, 8.641, 7.999], [6.867, 7.631, 4.24], [6.68, 5.911, 9.01], [0.312, 9.726, 8.804]], "Hf": [[5.386, 2.425, 1.617], [8.975, 9.98, 3.748], [3.049, 0.288, 8.05], [8.325, 0.009, 7.605], [1.754, 9.75, 3.718], [1.66, 5.532, 5.068], [2.457, 6.283, 8.675]], "Lu": [[1.663, 1.308, 1.19], [10.334, 7.845, 6.077], [3.239, 8.134, 5.992], [9.454, 6.921, 2.635], [0.123, 1.813, 5.908], [1.6, 4.496, 1.339], [5.694, 2.88, 7.084], [8.713, 4.884, 5.148], [3.745, 1.849, 4.286]], "O": [[3.76, 6.05, 5.137], [8.772, 4.806, 2.707], [2.718, 4.475, 8.06], [6.767, 5.83, 4.741], [4.083, 7.266, 7.881], [9.515, 8.945, 7.778], [0.13, 8.932, 2.451], [5.988, 6.704, 10.465], [6.677, 9.705, 7.044], [9.25, 1.026, 2.562], [4.948, 0.794, 2.723], [2.834, 0.129, 10.06], [6.622, 7.215, 7.847], [3.256, 2.867, 1.333], [7.41, 3.454, 6.034], [0.576, 8.395, 10.011], [6.979, 1.977, 8.654], [1.608, 6.68, 6.857], [8.664, 8.009, 4.538], [2.355, 4.912, 3.268], [10.437, 6.053, 4.39], [0.694, 6.601, 1.256], [9.016, 2.371, 10.347], [1.473, 2.717, 9.916], [4.31, 9.719, 7.056], [3.533, 9.995, 4.676], [0.264, 3.033, 1.861], [2.53, 9.539, 1.763], [1.658, 7.901, 4.613], [5.137, 9.752, 9.416], [10.269, 0.823, 7.925], [8.614, 7.134, 0.389], [8.127, 4.847, 9.137], [9.378, 5.975, 6.851], [5.421, 8.906, 1.289], [2.193, 1.423, 6.457], [6.609, 3.876, 0.685], [5.811, 1.499, 5.29], [10.093, 3.267, 7.874], [9.414, 2.907, 4.514], [4.951, 1.909, 10.24], [6.773, 0.91, 0.98], [7.978, 9.333, 1.734], [7.172, 7.013, 2.56], [8.406, 0.708, 5.474], [3.817, 2.2, 8.036], [4.025, 3.482, 5.725], [5.498, 7.953, 5.381], [7.791, 10.251, 9.505], [5.645, 4.801, 8.069], [1.835, 1.216, 3.426], [6.801, 9.587, 3.837], [0.358, 5.738, 9.235], [3.146, 7.755, 0.116], [0.127, 0.387, 10.27], [7.319, 2.728, 3.07], [4.982, 3.713, 3.224], [4.732, 6.094, 2.288], [1.3, 3.757, 5.817], [1.682, 9.382, 7.688], [3.297, 5.258, 10.426], [0.099, 10.084, 4.95]], "Sc": [[5.502, 6.073, 6.405], [8.823, 0.391, 0.649], [6.754, 4.904, 2.551], [3.442, 3.232, 9.742], [5.539, 10.059, 5.373]]}}, "run_times": ["melt and quench on the learned potential PET-MAD-S 1.6 (with VASP's single points, to correct its pressure), 6 runs (98 to 101 atoms): 8,162 to 8,562 s each on 4 vCPUs (AMD EPYC).", "r²SCAN+rVV10 relaxation in VASP, 6 runs (98 to 101 atoms): 876 to 6,736 s each on 16 vCPUs (AMD EPYC, Intel Xeon).", "r²SCAN response to a field in VASP, 4 runs (98 to 101 atoms): 1,085 to 3,129 s each on 16 vCPUs (AMD EPYC).", "r²SCAN+rVV10 force constants in VASP, 4 runs (98 to 101 atoms): 972 to 1,350 s each on 16 vCPUs (AMD EPYC, Intel Xeon).", "r²SCAN+rVV10 elastic constants in VASP, 6 runs (98 to 101 atoms): 835 to 2,836 s each on 16 vCPUs (AMD EPYC, Intel Xeon).", "HSE06 levels in VASP, 4 runs (98 to 101 atoms): 202 to 469 s each on 16 vCPUs (AMD EPYC, Intel Xeon).", "r²SCAN optical spectrum in VASP, 4 runs (98 to 101 atoms): 881 to 1,321 s each on 16 vCPUs (AMD EPYC, Intel Xeon)."]}